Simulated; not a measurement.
{"formula": "Na3SbS4", "space_group": "P-42_1c", "property": "the optical frequencies, with the atoms that move in each", "method": {"name": "lattice dynamics at Γ, starting from the crystal as relaxed in PBE0", "program": "our DFT code", "run_in": "PBE0", "as_run": ["Our DFT code calculated the vibrations at Γ by perturbation theory in PBE0, for the relaxed crystal. The force constants come from a coarser k-mesh than usual, and are corrected by the change that r²SCAN shows between the two."], "in_general": "The harmonic frequencies at the zone centre of the primitive cell are calculated in the ground state's own method and magnetic order, for a metal or an insulator. They leave out the longitudinal shift, anharmonicity and the rest of the zone, so they can't show that a crystal is stable. Against 15 or more crystals' measurements, r²SCAN's and HSE06's highest frequency was typically 2 or 3% off, more if soft. Our DFT code gives the force constants, or VASP the forces on displaced atoms, from which our own scripts take them. The scripts impose the crystal's symmetry and the acoustic sum rule, and find the modes."}, "notes": ["Our DFT code calculated the vibrations at Γ by perturbation theory in PBE0, for the relaxed crystal. The force constants come from a coarser k-mesh than usual, and are corrected by the change that r²SCAN shows between the two."], "values": {"lowest_optical_vibration_at_Γ_in_cm⁻¹": 22, "highest_vibration_at_Γ_without_the_longitudinal_shift_in_cm⁻¹": 403}, "structure": {"cell": {"a": 7.172, "c": 7.34}, "sites": [["Na", "2a", 0, 0, 0], ["Na", "4d", 0, 0.5, 0.0805], ["Sb", "2b", 0, 0, 0.5], ["S", "8e", 0.1693, 0.2074, 0.3197]], "relaxed_in": "PBE0", "starting_structure": "a measured one from the Crystallography Open Database"}, "notes_on_the_results": {"notes": ["Optical vibrations at Γ in cm⁻¹, each with the element that has the largest share of its kinetic energy: 22 (×2, 58% Na), 52 (×2, 84% Na), 64 (84% Na), 65 (95% Na), 73 (×2, 44% Sb), 73 (56% Sb), 85 (×2, 52% S), 108 (×2, 81% S), 109 (95% S), 123 (56% S), 124 (×2, 87% Na), 131 (91% Na), 135 (53% S), 135 (90% Na), 135 (×2, 91% Na), 139 (67% Na), 154 (100% S), 158 (×2, 55% Na), 164 (74% S), 171 (×2, 84% Na), 174 (91% S), 178 (91% S), 192 (74% S), 193 (×2, 65% S), 195 (95% S), 211 (×2, 70% S), 374 (100% S), 377 (100% S), 390 (78% S), 392 (×2, 77% S), 402 (73% S), 403 (×2, 72% S). In a polar crystal these are the transverse frequencies.", "Each element's frequency in cm⁻¹, if one of its atoms moved in every primitive cell, all in step, with the other atoms held, as a root mean square over sites and directions: Na 125, Sb 216 and S 238. The root mean square of all the frequencies at Γ, with the three acoustic ones as zero, is 200 cm⁻¹."]}, "run_times": {"this_calculation": ["Our DFT code, PBE0 DFPT Γ-point phonons with their ground state (16 atoms, 3×3×3 k-mesh): 20 min on 32 vCPUs (Intel Xeon).", "Our DFT code, r²SCAN DFPT Γ-point phonons with their ground state, 2 runs (16 atoms): 31 s (36 k-points) and 38 s (3×3×3 k-mesh) on 16 vCPUs (Intel Xeon).", "Together these used 11 vCPU-hours."]}}